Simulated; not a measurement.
{"formula": "MoS2", "space_group": "P6_3/mmc", "property": "a dopant's or impurity's charge states, levels and formation energy", "of": {"defect": "interstitial Zn"}, "series": ["Guests between the atoms in MoS2 (P6_3/mmc)", "Zn between the atoms in different crystals"], "results": {"r²SCAN+rVV10": {"method": {"name": "r²SCAN+rVV10 supercell at one k-point, searched from several starting structures in PBEsol, corrected for its size, and set against HSE06's band edges, with the energies of the states that are stable or nearly so from a larger supercell of 114 atoms at four k-points", "program": "VASP 6.6.1 for the supercells and the alignment of the band edges, and our DFT code for the host's permittivities, gap in HSE06 and competing phases, with our own scripts for the search, the relaxations and the size correction", "known_error": "As it's run here, against 10 measured levels of interstitials (all in Si or Ge), this method was 0.08 eV off on average, or 7% of the gap (18% at worst), where guessing mid-gap is 27% off. Any that it didn't find in the gap (2) count as at its edge. That passed our mark. The tests of the method as it's run here weren't blind: the calculation, and our rules for which values count, were refined after results on those cases had been seen, though nothing was fitted to them. Formation energies were checked only for 8 interstitial 3d metals in Si, and were 0.43 eV (16%) from measured ones on average, and mostly too low.", "formation_energies": "They are VASP's, all lowered by 0.06 eV, which is our DFT code's difference from it on single points at a charge of +1, each with its own elements. That is because VASP's PAW files here are lighter."}, "values": {"host_band_gap_in_HSE06_eV": 1.48, "stable_charges": [2, 1, 0], "further_charges_may_be_stable": true, "transition_levels": [{"charges": "+2/+1", "above_valence_band_eV": 0.48, "below_conduction_band_eV": 0.99}, {"charges": "+1/0", "above_valence_band_eV": 0.84, "below_conduction_band_eV": 0.64}], "formation_energy_with_fermi_level_at_valence_band_top_eV": {"+2": 0.62, "+1": 1.1, "0": 1.94}, "formation_energy_with_fermi_level_in_mid_gap_eV": 1.84, "growth_for_these_energies": {"favours_the_defect": "most", "chemical_potentials_from_elements_at_0_K_eV": {"Zn": -0.46}, "in_equilibrium_with": ["elemental Mo", "solid ZnS from the Materials Project"]}, "unpaired_electrons": {"+2": 0, "+1": 1, "0": 0}, "capture_of_a_carrier": {"check_of_the_relaxation_energy": {"method": "r²SCAN+rVV10 in VASP, on its own structures, corrected for each cell's size", "in_the_first_supercell_at_one_k_point_eV": 0.03, "in_114_atoms_with_four_k_points_eV": 0.02}, "charge_before": 0, "captures": "hole", "zero_phonon_line_eV": 0.84, "relaxation_energy_eV": 0.03, "mean_phonon_energy_meV": null, "huang_rhys_factor": null, "classical_barrier_to_nonradiative_capture_eV": null, "emission_peak_if_radiative_eV": 0.81, "emission_width_at_300_K_eV": 0.09}}, "bader_charges": {"method": "Bader's partition of r²SCAN+rVV10's density in our DFT code, on VASP's structures and spins, in units of e. They are usually much smaller than formal charges.", "by_the_cell's_charge": {"+2": {"guest": 1.08, "nearest_neighbours": [{"element": "S", "count": 6, "mean_charge": -0.75, "in_the_perfect_crystal": -0.66}]}, "+1": {"guest": 0.94, "nearest_neighbours": [{"element": "S", "count": 6, "mean_charge": -0.75, "in_the_perfect_crystal": -0.66}]}, "0": {"guest": 0.82, "nearest_neighbours": [{"element": "S", "count": 6, "mean_charge": -0.75, "in_the_perfect_crystal": -0.66}]}}}, "second_code": {"method": "Our DFT code repeated the stable states in r²SCAN+rVV10 as single points on VASP's structures and spins, with its own PAW files and its own energies of the elements. It then searched each for a lower electronic state, with the spin free and the atoms held. The structures, the band edges, any change in a larger supercell and any hydrogen-like estimate are taken from the first calculation, so those aren't checked.", "levels_above_valence_band": {"(+2/+1)": {"VASP_eV": 0.48, "dft_eV": 0.5, "difference_as_percent_of_the_gap": 1.0}, "(+1/0)": {"VASP_eV": 0.84, "dft_eV": 0.84, "difference_as_percent_of_the_gap": 0.3}}, "formation_energy_from_the_elements_in_mid_gap": {"VASP_eV": 1.44, "dft_eV": 1.38, "difference_as_percent": -3.8}, "search_by_charge": {"+2": "It found no state more than 0.05 eV lower.", "+1": "It found no state more than 0.05 eV lower.", "0": "It found no state more than 0.05 eV lower."}}, "g0w0": {"method": "Our DFT code ran G₀W₀ from r²SCAN, without spin–orbit coupling, on the host's own cell, with a k-mesh of 5×5×2, and on the defect's closed shells, with the supercell's 54 sites and one k-point. A closed shell's quasiparticle gives the level with the atoms held, and our own code corrects that for the cell's size, taking its charge as a point. It also adds the change that treating the layers as dielectric slabs makes to r²SCAN+rVV10's level in that cell. VASP's energy of the relaxation that follows is added where an electron leaves, and subtracted where one arrives. A level that takes several electrons at once is the mean of its steps. These levels weren't converged in the cell's size or checked against measurements, and a d or f level can depend strongly on the functional from which G₀W₀ starts.", "host's_gap_eV": 1.41, "levels": {"(+2/+1)": {"r²SCAN+rVV10's_level_as_percent_of_HSE06's_gap": 33, "G₀W₀'s_level_above_its_valence_band_eV": 0.38, "as_percent_of_its_gap": 27, "steps": [{"from_charge": 2, "to_charge": 1, "G₀W₀'s_level_with_the_atoms_held_eV": 0.48, "r²SCAN+rVV10's_relaxation_energy_eV": 0.03, "change_in_a_larger_supercell_eV": -0.07}]}, "(+1/0)": {"r²SCAN+rVV10's_level_as_percent_of_HSE06's_gap": 57, "G₀W₀'s_level_above_its_valence_band_eV": 0.77, "as_percent_of_its_gap": 54, "steps": [{"from_charge": 0, "to_charge": 1, "G₀W₀'s_level_with_the_atoms_held_eV": 0.78, "r²SCAN+rVV10's_relaxation_energy_eV": 0.03, "change_in_a_larger_supercell_eV": -0.04}]}}}}, "HSE06": {"method": {"name": "HSE06 supercell at one k-point, with the atoms relaxed from where r²SCAN+rVV10 left them after a search in PBEsol, and corrected for its size, with r²SCAN+rVV10's changes of energy in a larger supercell of 114 atoms at four k-points", "program": "Our DFT code, after the semilocal runs in VASP 6.6.1, with our own scripts for the search, the relaxations and the size correction", "known_error": "As it's run here, against 9 measured levels of interstitials (all in Si or Ge), this method was 0.13 eV off on average, or 12% of the gap (28% at worst), where guessing mid-gap is 26% off. Any that it didn't find in the gap (2) count as at its edge. That missed our pass mark, since it lacked over a fifth of the levels. It gave no value for 1 more. The tests of the method as it's run here weren't blind: the calculation, and our rules for which values count, were refined after results on those cases had been seen, though nothing was fitted to them."}, "values": {"host_band_gap_eV": 1.35, "stable_charges": [2, 1, 0], "further_charges_may_be_stable": true, "transition_levels": [{"charges": "+2/+1", "above_valence_band_eV": 0.51, "below_conduction_band_eV": 0.84}, {"charges": "+1/0", "above_valence_band_eV": 0.87, "below_conduction_band_eV": 0.48}], "capture_of_a_carrier": {"check_of_the_relaxation_energy": {"method": "r²SCAN+rVV10 in VASP, on its own structures, corrected for each cell's size", "in_the_first_supercell_at_one_k_point_eV": 0.03, "in_114_atoms_with_four_k_points_eV": 0.02}, "charge_before": 2, "captures": "electron", "zero_phonon_line_eV": 0.84, "relaxation_energy_eV": 0.03, "mean_phonon_energy_meV": null, "huang_rhys_factor": null, "classical_barrier_to_nonradiative_capture_eV": null, "emission_peak_if_radiative_eV": 0.81, "emission_width_at_300_K_eV": 0.09}}}, "DD-RSH-CAM": {"method": {"name": "DD-RSH-CAM supercell at one k-point, with the atoms relaxed from where r²SCAN+rVV10 left them after a search in PBEsol, and corrected for its size, with r²SCAN+rVV10's changes of energy in a larger supercell of 114 atoms at four k-points", "program": "Our DFT code, after the semilocal runs in VASP 6.6.1, with our own scripts for the search, the relaxations and the size correction", "known_error": "As it's run here, against 9 measured levels of interstitials (all in Si or Ge), this method was 0.23 eV off on average, or 20% of the gap (54% at worst), and mostly too high, where guessing mid-gap is 26% off. Any that it didn't find in the gap (2) count as at its edge. That missed our pass mark, since it lacked over a fifth of the levels. It gave no value for 1 more. The tests of the method as it's run here weren't blind: the calculation, and our rules for which values count, were refined after results on those cases had been seen, though nothing was fitted to them."}, "values": {"host_band_gap_eV": 1.38, "stable_charges": [2, 1, 0], "further_charges_may_be_stable": true, "transition_levels": [{"charges": "+2/+1", "above_valence_band_eV": 0.5, "below_conduction_band_eV": 0.87}, {"charges": "+1/0", "above_valence_band_eV": 0.85, "below_conduction_band_eV": 0.52}], "capture_of_a_carrier": {"check_of_the_relaxation_energy": {"method": "r²SCAN+rVV10 in VASP, on its own structures, corrected for each cell's size", "in_the_first_supercell_at_one_k_point_eV": 0.03, "in_114_atoms_with_four_k_points_eV": 0.02}, "charge_before": 0, "captures": "hole", "zero_phonon_line_eV": 0.85, "relaxation_energy_eV": 0.02, "mean_phonon_energy_meV": null, "huang_rhys_factor": null, "classical_barrier_to_nonradiative_capture_eV": null, "emission_peak_if_radiative_eV": 0.84, "emission_width_at_300_K_eV": 0.07}}}}, "agreement": "The functionals r²SCAN+rVV10, HSE06 and DD-RSH-CAM agree that this defect can turn positive (a donor level), and that it is stable at a charge of +2, +1 and 0. A level counts here however deep it is, and needn't dope the crystal. Further charges may be stable in each. Of the levels that can be compared, (+1/0) differs most: r²SCAN+rVV10, HSE06 and DD-RSH-CAM put it 57%, 64% and 62% of the way up their gaps, and differ by 7% of the gap. These results aren't independent: the hybrids start from r²SCAN+rVV10's structures and spins, or from each other's, and try no other charge, and r²SCAN+rVV10 takes HSE06's band edges.", "formation_energy_from_the_elements_in_mid_gap": {"about": "The guest comes from its element at 0 K, and any atom that it replaces returns to its own, so no compound limits their chemical potentials. The Fermi level is in the middle of HSE06's gap, and each method has its own lowest charge there. The elements have r²SCAN's structures and magnetic orders in each method, but for weak moments and moves worth under 0.05 eV, and any change that r²SCAN found in a larger supercell is added in each. Unless it's noted otherwise, the r²SCAN and rev-vdW-DF2 values are VASP's, shifted by our DFT code's difference from it on single points in r²SCAN. The HSE06 value comes from the same code and supercells as its levels, with no dispersion forces. The rev-vdW-DF2 value comes from single points in VASP on r²SCAN's structures and spins, at each charge within 0.5 eV of the lowest in r²SCAN. HSE06's and rev-vdW-DF2's formation energies haven't been checked against measurements. The charge in mid-gap is +1 in r²SCAN+rVV10, +1 in HSE06, 0 in rev-vdW-DF2.", "r²SCAN+rVV10": {"program": "VASP, shifted towards our DFT code", "charge": 1, "energy_eV": 1.38}, "HSE06": {"program": "our DFT code", "charge": 1, "energy_eV": 1.59, "by_charge_with_fermi_level_at_valence_band_top_eV": {"+2": 0.4, "+1": 0.91, "0": 1.78}}, "rev-vdW-DF2": {"program": "VASP, shifted towards our DFT code", "charge": 0, "energy_eV": 1.42}, "agreement": {"on_the_sign": "they agree", "spread_eV": 0.21, "spread_as_percent_of_the_mean_size": 14}}, "explaining_quantities": {"about": "These are for the first supercell, and the charges that came out stable, except those whose energy is only an estimate. Each functional relaxes from the last one's structure, and stops once it's predicted to gain under 8 meV more (16 in r²SCAN, after its first step), so distances may be a few hundredths of an Å off its own minimum, or still the last one's. One k-point can split bonds that should be equal, by as much as 6% for a soft centre in a narrow gap, and so a splitting of that size doesn't show a real distortion. A guest's move off its site may be false too. Orbitals are Kohn–Sham ones at the supercell's one k-point, which misses the band edges, and count from that functional's own valence-band top with no correction for the cell's charge, so they aren't transition levels. The nearest atoms needn't all be bonded.", "host_band_edges_on_r²SCAN+rVV10's_structure_with_the_mean_potentials_aligned": {"r²SCAN+rVV10": {"valence_band_top_eV": 0.0, "conduction_band_bottom_eV": 1.02}, "HSE06": {"valence_band_top_eV": -0.29, "conduction_band_bottom_eV": 1.19}}, "host_static_permittivity_in_r²SCAN_principal_values": [5.8, 14.8, 14.8], "r²SCAN+rVV10": {"moments_and_shares": "within VASP's atomic spheres", "by_charge": {"+2": {"no_atom_moved_in_this_functional": true, "nearest_atoms_Å": {"S": [2.44, 2.44, 2.44, 2.45, 2.45, 2.46]}, "largest_move_of_a_host_atom_Å": 0.09, "the_cell's_moment_μB": 0, "highest_filled_orbital": {"eV": -0.32, "percent_on_the_guest": 0}, "lowest_empty_orbital": {"eV": 0.65, "percent_on_the_guest": 14}}, "+1": {"no_atom_moved_in_this_functional": true, "nearest_atoms_Å": {"S": [2.44, 2.45, 2.45, 2.46, 2.46, 2.47]}, "largest_move_of_a_host_atom_Å": 0.09, "the_cell's_moment_μB": 1, "moment_on_the_guest_μB": 0.13, "highest_filled_orbital": {"eV": 0.56, "percent_on_the_guest": 14}, "lowest_empty_orbital": {"eV": 0.74, "percent_on_the_guest": 13}}, "0": {"nearest_atoms_Å": {"S": [2.44, 2.46, 2.46, 2.47, 2.47, 2.48]}, "largest_move_of_a_host_atom_Å": 0.1, "the_cell's_moment_μB": 0, "highest_filled_orbital": {"eV": 0.65, "percent_on_the_guest": 14}, "lowest_empty_orbital": {"eV": 1.24, "percent_on_the_guest": 0}}}}, "HSE06": {"moments_and_shares": "Hirshfeld's and Voronoi's, in our DFT code", "by_charge": {"+2": {"no_atom_moved_in_this_functional": true, "nearest_atoms_Å": {"S": [2.45, 2.45, 2.45, 2.47, 2.47, 2.47]}, "largest_move_of_a_host_atom_Å": 0.09, "the_cell's_moment_μB": 0, "highest_filled_orbital": {"eV": -0.36, "percent_on_the_guest": 0}, "lowest_empty_orbital": {"eV": 1.11, "percent_on_the_guest": 14}}, "+1": {"no_atom_moved_in_this_functional": true, "nearest_atoms_Å": {"S": [2.46, 2.46, 2.47, 2.47, 2.47, 2.48]}, "largest_move_of_a_host_atom_Å": 0.09, "the_cell's_moment_μB": 1, "moment_on_the_guest_μB": 0.15, "highest_filled_orbital": {"eV": 0.72, "percent_on_the_guest": 15}, "lowest_empty_orbital": {"eV": 1.2, "percent_on_the_guest": 14}}, "0": {"no_atom_moved_in_this_functional": true, "nearest_atoms_Å": {"S": [2.46, 2.47, 2.47, 2.48, 2.48, 2.49]}, "largest_move_of_a_host_atom_Å": 0.1, "the_cell's_moment_μB": 0, "highest_filled_orbital": {"eV": 0.83, "percent_on_the_guest": 14}, "lowest_empty_orbital": {"eV": 1.7, "percent_on_the_guest": 1}}}}, "DD-RSH-CAM": {"moments_and_shares": "Hirshfeld's and Voronoi's, in our DFT code", "by_charge": {"+2": {"no_atom_moved_in_this_functional": true, "nearest_atoms_Å": {"S": [2.45, 2.45, 2.45, 2.47, 2.47, 2.47]}, "largest_move_of_a_host_atom_Å": 0.09, "the_cell's_moment_μB": 0, "highest_filled_orbital": {"eV": -0.34, "percent_on_the_guest": 0}, "lowest_empty_orbital": {"eV": 1.13, "percent_on_the_guest": 14}}, "+1": {"no_atom_moved_in_this_functional": true, "nearest_atoms_Å": {"S": [2.46, 2.47, 2.47, 2.47, 2.47, 2.48]}, "largest_move_of_a_host_atom_Å": 0.09, "the_cell's_moment_μB": 1, "moment_on_the_guest_μB": 0.14, "highest_filled_orbital": {"eV": 0.69, "percent_on_the_guest": 14}, "lowest_empty_orbital": {"eV": 1.22, "percent_on_the_guest": 13}}, "0": {"nearest_atoms_Å": {"S": [2.46, 2.47, 2.48, 2.48, 2.49, 2.5]}, "largest_move_of_a_host_atom_Å": 0.11, "the_cell's_moment_μB": 0, "highest_filled_orbital": {"eV": 0.79, "percent_on_the_guest": 14}, "lowest_empty_orbital": {"eV": 1.71, "percent_on_the_guest": 1}}}}}, "structure": {"host": {"relaxed_in": "r²SCAN+rVV10", "relaxed_by": "our DFT code", "cell": {"a": 3.173, "c": 12.436}, "sites": [["Mo", "2c", "1/3", "2/3", 0.25], ["S", "4f", "1/3", "2/3", 0.6249]], "starting_structure": "a measured one from the Crystallography Open Database"}, "defect_in_r²SCAN+rVV10": {"supercell_vectors_Å": [[9.52, 0.0, 0.0], [4.76, 8.244, 0.0], [0.0, 0.0, 12.436]], "the_16_nearest_atoms_from_the_guest_by_charge_Å": {"+2": [["S", 0.02, -1.81, 1.63], ["S", -1.55, -0.9, -1.65], ["S", -1.55, 0.93, 1.63], ["S", 1.58, 0.92, 1.63], ["S", 0.01, 1.82, -1.64], ["S", 1.58, -0.91, -1.64], ["Mo", -1.58, -0.91, 3.18], ["Mo", 1.61, -0.91, 3.19], ["Mo", -1.58, 0.93, -3.2], ["Mo", 0.02, -1.83, -3.2], ["Mo", 0.01, 1.86, 3.19], ["Mo", 1.61, 0.93, -3.19], ["S", -3.15, -1.81, 1.61], ["S", -3.16, 1.84, -1.62], ["S", 0.01, -3.66, -1.62], ["S", 3.19, -1.81, 1.61]], "+1": [["S", 0.01, -1.81, 1.64], ["S", -1.57, 0.93, 1.64], ["S", 0.01, 1.83, -1.64], ["S", -1.58, -0.91, -1.65], ["S", 1.59, -0.91, -1.64], ["S", 1.6, 0.93, 1.64], ["Mo", -1.59, -0.91, 3.19], ["Mo", -1.58, 0.92, -3.2], ["Mo", 0.01, -1.83, -3.2], ["Mo", 1.6, -0.91, 3.19], ["Mo", 0.01, 1.85, 3.19], ["Mo", 1.61, 0.92, -3.2], ["S", -3.16, -1.82, 1.62], ["S", -3.16, 1.83, -1.63], ["S", 0.01, -3.66, -1.63], ["S", 3.18, -1.82, 1.62]], "0": [["S", 0.01, -1.82, 1.63], ["S", 0.01, 1.83, -1.63], ["S", -1.58, 0.93, 1.64], ["S", 1.6, -0.91, -1.64], ["S", -1.6, -0.92, -1.65], ["S", 1.61, 0.93, 1.64], ["Mo", -1.58, -0.91, 3.19], ["Mo", 1.6, -0.91, 3.19], ["Mo", -1.58, 0.92, -3.19], ["Mo", 0.01, -1.83, -3.19], ["Mo", 0.01, 1.85, 3.19], ["Mo", 1.6, 0.92, -3.2], ["S", -3.17, -1.82, 1.62], ["S", -3.16, 1.84, -1.63], ["S", 0.01, -3.66, -1.63], ["S", 3.18, -1.82, 1.62]]}}}, "notes": {"on all the methods": ["Charges from +2 to 0 were calculated, in a supercell of 54 atoms whose images lie 9.5 Å apart. There, at one mean-value k-point, away from Γ, VASP relaxed 37 defect structures with PBEsol, and then, with r²SCAN+rVV10, the best at each charge that the defect held. A relaxation stops, often at its first step in the second functional, once it is predicted to gain under 4 meV more in the first or 8 meV in the second (16 after its first step), and that gain is counted. One that runs out of steps may have up to 50 meV left. The size correction (after Kumagai and Oba) uses a static permittivity of 5.8 to 14.8 by axis. That correction takes the crystal as uniform, and served for the search's comparisons of sites, structures and spins in PBEsol and r²SCAN+rVV10, and for relaxation energies. For the formation energies and levels it was then replaced, in each functional and supercell, by a like correction for a Gaussian charge in a stack of dielectric slabs, one for each layer, with 0.7 Å of vacuum between them and the same overall permittivities. That includes a dipole across the nearest gap between layers, whose size was matched to the far atoms' potentials. None of the tests against measurements used the slabs. Of the structures in PBEsol, 28 began from random places, at charges of +2, +1 and 0. Where PBEsol left other forms near the best there, the lowest few were relaxed in r²SCAN+rVV10 too. That stage found no clearly lower state that is counted. Since the first supercell's size can decide between close structures, two more of them, at charges of +2 and +1, were relaxed in r²SCAN+rVV10 in a larger one too. No clearly lower state came of that.", "Each layer's mean position in its plane was held, since in a supercell one defect can make whole layers slide, as it couldn't in a large crystal. No run was made at a negative charge, since the search stops where PBEsol shows no level of the defect's own for more electrons, so such a state isn't ruled out.", "Only its likeliest places and some random ones were calculated, so a lower one may have been missed.", "A guest that takes a host atom's site, and leaves that atom between the others, can count as this defect too, but the search often misses such forms. The values aren't compared with those of the two as separate defects, which may cost less.", "Only the nearest neighbours are listed, so longer bonds may be left out.", "Every value leaves out spin–orbit coupling, which in r²SCAN+rVV10 hardly changes the host's gap.", "The host was relaxed with its symmetry kept. On a coarser k-mesh that both codes took, VASP's gap with the supercell's PAW files differs from our DFT code's in HSE06 by +0.013 eV (+0.9%), and in DD-RSH-CAM by +0.011 eV (+0.7%).", "DD-RSH-CAM's share of exact exchange comes from the electronic permittivity in r²SCAN, and wasn't made self-consistent. Fitted to the screening in the random-phase approximation on r²SCAN's bands, its inverse range is 1.39 Å⁻¹.", "The search can still miss a lower structure. In 91 settled defects of a random sample, twelve further random starting structures at each charge that they held lowered the least energy at some Fermi level by over 0.1 eV in 11, in r²SCAN's first supercell. The median of those falls was 0.4 eV (17% of the gap), and the largest 1.9 eV. Counting unstable charges too, 27 of 424 states fell by over 0.1 eV. This record's values include no such further random structures.", "To scale any error here, 0.1 eV is 6.8% of this crystal's gap in HSE06. The tests and other runs of ours that the methods' notes cite mostly used earlier builds of the programs."], "on r²SCAN+rVV10": ["Aligned by the mean electrostatic potential, HSE06's valence-band top lies 0.29 eV below r²SCAN+rVV10's, and its conduction-band bottom 0.17 eV above r²SCAN+rVV10's, whose gap is 1.02 eV with the supercell's settings. Unless it is said below, a deep level stays put while those edges move, so its depth changes by that edge's shift.", "With r²SCAN+rVV10, VASP also relaxed the states that are stable or nearly so in a larger supercell, of 114 atoms whose images lie 13.8 Å apart, and corrected them likewise. That changed their energies by +0.04 eV at +2, −0.03 eV at +1 and −0.07 eV at 0. In that cell they and the perfect crystal were last relaxed with four k-points in place of one, which by itself changed their energies by up to 0.01 eV. The results include those changes, while the structures and the relaxation that follows a capture are the first cell's. Any other charge takes the change of the nearest one that was repeated. Counting from the valence-band top, the first cell alone gave (+2/+1) at 0.55 eV; (+1/0) at 0.87 eV.", "At a charge of +2, it has 6 S at 2.45 Å. At a charge of +1, with one unpaired electron and 75% of the atoms' spin on one Zn and six Mo, it has 6 S at 2.44 to 2.47 Å. At a charge of 0, it has 6 S at 2.44 to 2.48 Å.", "From its element at 0 K, whatever else that would form, it costs 0.46 eV less.", "At a charge of 0 the defect can capture a hole from the valence-band top, which frees 0.84 eV. The atoms then move, by 0.7 amu^½ Å in mass-weighted distance, and give 0.03 eV to phonons, so the emission peaks at 0.81 eV. They relax too little within the cell for the phonons' energy to be told from noise, but by a classical estimate the band is 0.09 eV wide at half its height at 300 K. As it came, that energy is 29 meV, for a Huang–Rhys factor of 0.9, which is only for information. The two states' parabolas cross 6.3 eV up, which is the classical barrier to capture without light. Any error in HSE06's gap passes into these energies. With so little relaxation the barrier can't be told from noise either. In our tests of an earlier version of this method in GaN, emission peaks were 0.15 to 0.9 eV too low, or 4 to 26% of its gap.", "The chemical potentials rest on energies at 0 K in r²SCAN+rVV10, by our DFT code, of the elements, the host and any competing phases, each relaxed within its symmetry and searched for lower magnetic states in small cells. Those phases were picked from lists of known and predicted crystals by earlier calculations and learned potentials' estimates, so one may have been missed. Unmeasured cells that seem to be only the host with a little of the guest weren't counted."], "on HSE06": ["Our DFT code then relaxed the perfect cell and three of the defect's structures in HSE06, on the same lattice but without dispersion forces. The perfect cell's atoms moved by up to 0.02 Å, which gained 0.14 eV, and the defect's structures were given the same moves beforehand. The valence-band top and the gap of 1.35 eV are HSE06's by our DFT code for the crystal's own cell, whose atoms were relaxed likewise, but on a k-mesh and with its symmetry kept. That narrowed the gap by 0.13 eV.", "At each structure's end our DFT code searched for a lower electronic state, with the net spin free. The atoms were held in that search, so it can miss a state that is lower only once they have moved. For the states that count it found none more than 0.03 eV lower.", "With r²SCAN+rVV10, VASP also relaxed the states that are stable or nearly so in a larger supercell, of 114 atoms whose images lie 13.8 Å apart, and corrected them likewise. That changed their energies by +0.04 eV at +2, −0.03 eV at +1 and −0.07 eV at 0. In that cell they and the perfect crystal were last relaxed with four k-points in place of one, which by itself changed their energies by up to 0.01 eV. HSE06 wasn't run in that cell, and its energies at those charges are given the same changes. Any other charge takes the change of the nearest one that was repeated.", "As the Fermi level rises through the gap, the defect's charge goes from +2 to +1, then 0. (+2/+1) lies 0.51 eV above the valence-band top and 0.84 eV below the conduction-band bottom. (+1/0) lies 0.87 eV above the valence-band top and 0.48 eV below the conduction-band bottom. No negative state was found to be stable in the gap.", "Counting from the valence-band top, the study from r²SCAN+rVV10's energies, in HSE06's gap of 1.48 eV on r²SCAN's structure, has (+2/+1) at 0.48 eV; (+1/0) at 0.84 eV.", "At a charge of +2, it has 6 S at 2.46 Å. At a charge of +1, with one unpaired electron and 61% of the atoms' spin on one Zn and six Mo, it has 6 S at 2.47 Å. At a charge of 0, it has 6 S at 2.46 to 2.49 Å.", "The defect's own relaxation in HSE06 gained 0.00 eV at +2, 0.00 eV at +1 and 0.00 eV at 0.", "At a charge of +2 the defect can capture an electron from the conduction-band bottom, which frees 0.84 eV. The atoms then move, by 0.9 amu^½ Å in mass-weighted distance, and give 0.03 eV to phonons, so the emission peaks at 0.81 eV. They relax too little within the cell for the phonons' energy to be told from noise, but by a classical estimate the band is 0.09 eV wide at half its height at 300 K. As it came, that energy is 35 meV, for a Huang–Rhys factor of 0.8, which is only for information. The two states' parabolas cross 5.6 eV up, which is the classical barrier to capture without light. Any error in HSE06's gap passes into these energies. With so little relaxation the barrier can't be told from noise either. This hybrid's light, as it's calculated here, wasn't checked against measurement."], "on DD-RSH-CAM": ["Our DFT code then relaxed the perfect cell and three of the defect's structures in DD-RSH-CAM, on the same lattice but without dispersion forces. The perfect cell's atoms moved by up to 0.02 Å, which gained 0.14 eV, and the defect's structures were given the same moves beforehand. The valence-band top and the gap of 1.38 eV are DD-RSH-CAM's by our DFT code for the crystal's own cell, whose atoms were relaxed likewise, but on a k-mesh and with its symmetry kept. That narrowed the gap by 0.11 eV. DD-RSH-CAM's share of exact exchange falls from 100% at short range to 8% at long range, which is the inverse of the crystal's electronic permittivity, and is half way between at 0.3 Å. Where a band edge is made of d levels whose shell isn't full, DD-RSH-CAM's gap can be far too wide: by 1 to 3 eV in the monoxides from MnO to NiO (Liu et al., 2020, J. Phys.: Condens. Matter 32, 015502). In our tests it is 0.7 eV too wide in TiO₂, whose shell is empty, and in LiCoO₂, whose cobalt has no moment, it is 6.5 eV where HSE06 gives 4.2.", "At each structure's end our DFT code searched for a lower electronic state, with the net spin free. The atoms were held in that search, so it can miss a state that is lower only once they have moved. For the states that count it found none more than 0.03 eV lower.", "With r²SCAN+rVV10, VASP also relaxed the states that are stable or nearly so in a larger supercell, of 114 atoms whose images lie 13.8 Å apart, and corrected them likewise. That changed their energies by +0.04 eV at +2, −0.03 eV at +1 and −0.07 eV at 0. In that cell they and the perfect crystal were last relaxed with four k-points in place of one, which by itself changed their energies by up to 0.01 eV. DD-RSH-CAM wasn't run in that cell, and its energies at those charges are given the same changes. Any other charge takes the change of the nearest one that was repeated.", "As the Fermi level rises through the gap, the defect's charge goes from +2 to +1, then 0. (+2/+1) lies 0.50 eV above the valence-band top and 0.87 eV below the conduction-band bottom. (+1/0) lies 0.85 eV above the valence-band top and 0.52 eV below the conduction-band bottom. No negative state was found to be stable in the gap.", "Counting from the valence-band top, the study from r²SCAN+rVV10's energies, in HSE06's gap of 1.5 eV, has (+2/+1) at 0.48 eV; (+1/0) at 0.84 eV. That puts (+2/+1) 1.00 eV and (+1/0) 0.64 eV below HSE06's conduction-band bottom.", "At a charge of +2, it has 6 S at 2.46 Å. At a charge of +1, with one unpaired electron and 61% of the atoms' spin on one Zn and six Mo, it has 6 S at 2.47 Å. At a charge of 0, it has 6 S at 2.46 to 2.50 Å.", "The defect's own relaxation in DD-RSH-CAM gained 0.00 eV at +2, 0.00 eV at +1 and 0.00 eV at 0.", "At a charge of 0 the defect can capture a hole from the valence-band top, which frees 0.85 eV. The atoms then move, by 0.9 amu^½ Å in mass-weighted distance, and give 0.02 eV to phonons, so the emission peaks at 0.84 eV. They relax too little within the cell for the phonons' energy to be told from noise, but by a classical estimate the band is 0.07 eV wide at half its height at 300 K. As it came, that energy is 35 meV, for a Huang–Rhys factor of 0.5, which is only for information. The two states' parabolas cross 9.2 eV up, which is the classical barrier to capture without light. Any error in DD-RSH-CAM's gap passes into these energies. With so little relaxation the barrier can't be told from noise either. This hybrid's light, as it's calculated here, wasn't checked against measurement."]}, "run_times": ["HSE06 single point, with a search for lower states, in our DFT code (54 atoms): 177 s on 8 vCPUs (AMD EPYC).", "HSE06 relaxation, with a search for lower states, in our DFT code (54 atoms): 97 s on 8 vCPUs (AMD EPYC).", "HSE06 band edges of the host in our DFT code (6 atoms): 6 s on 16 vCPUs (AMD EPYC).", "HSE06 relaxation of the host's own cell in our DFT code (6 atoms): 13 s on 8 vCPUs (AMD EPYC).", "HSE06 band edges of the host in our DFT code (6 atoms): 16 s on 8 vCPUs (Intel Xeon).", "HSE06 relaxation, with a search for lower states, in our DFT code, 3 runs (55 atoms): 12 to 26 s each on one H200.", "DD-RSH-CAM single point, with a search for lower states, in our DFT code (54 atoms): 197 s on 8 vCPUs (AMD EPYC).", "DD-RSH-CAM relaxation, with a search for lower states, in our DFT code (54 atoms): 165 s on 8 vCPUs (AMD EPYC).", "DD-RSH-CAM band edges of the host in our DFT code (6 atoms): 6 s on 16 vCPUs (AMD EPYC).", "DD-RSH-CAM relaxation of the host's own cell in our DFT code (6 atoms): 11 s on 8 vCPUs (AMD EPYC).", "DD-RSH-CAM band edges of the host in our DFT code (6 atoms): 17 s on 8 vCPUs (Intel Xeon).", "DD-RSH-CAM relaxation, with a search for lower states, in our DFT code, 3 runs (55 atoms): 20 to 35 s each on one H200.", "HSE06 single point, with a search for lower states, in our DFT code (55 atoms): 12 s on one H200.", "DD-RSH-CAM single point, with a search for lower states, in our DFT code (55 atoms): 20 s on one H200.", "HSE06 single point of a reference in our DFT code (2 atoms): 15 s on 8 vCPUs (AMD EPYC).", "r²SCAN+rVV10 single point, with a search for lower states, in our DFT code, 4 runs (54 to 55 atoms): 86 to 116 s each on 8 vCPUs (AMD EPYC, Intel Xeon).", "r²SCAN+rVV10 single point of a reference in our DFT code (2 atoms): 4 s on 8 vCPUs (AMD EPYC).", "G₀W₀ of the host in our DFT code (6 atoms): 5 s on 32 vCPUs (AMD EPYC).", "G₀W₀ of a doped supercell in our DFT code, 2 runs (55 atoms): 50 to 74 s each on 16 vCPUs (AMD EPYC, Intel Xeon)."]}